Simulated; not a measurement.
{"formula": "MnRu2", "space_group": "Cmcm", "property": "plasma frequency and Fermi velocity", "method": {"name": "r²SCAN", "program": "The DFT code and BoltzTraP2 26.3.1", "known_error": "In our tests on 28 metals, its plasma frequencies missed the measured ones by 13% in the median and were mostly too high, most of all in the magnets Fe and FeSn, at 1.7 and 2.6 times the measured."}, "notes": ["BoltzTraP2 interpolated the bands from 2600 irreducible k-points. The sums over the Fermi surface are at 300 K, without spin–orbit coupling, averaged over magnetic domains. The plasma frequency is Drude's, unscreened. All electrons are taken to have one mean free path λ, which isn't calculated. Correlations that make electrons heavier are left out.", "These are the figures of the magnetic order that is given, and can change much with that order.", "The remaining notes are on the crystal's structure and ground state.", "r²SCAN can give a metal moments that are too large, or that the real one lacks, and can choose the wrong order.", "r²SCAN's large moments on Mn made several metals' volumes over 5% too large in our tests."], "structure": {"cell": {"a": 2.737, "b": 13.789, "c": 4.274}, "sites": [["Mn", "4c", 0, 0.0581, 0.25], ["Ru", "4c", 0, 0.3898, 0.25], ["Ru", "4c", 0, 0.7243, 0.25]], "relaxed_in": "r²SCAN", "starting_structure": "a calculated one from the Alexandria database"}, "values": {"plasma_frequency_eV": 3.52, "rms_fermi_velocity_1e5_m_per_s": 2.83, "resistivity_times_mean_free_path_1e-16_ohm_m2": 12.2, "lowest_plasma_frequency_eV": 2.97, "highest_plasma_frequency_eV": 4.07, "resistivity_times_mean_free_path_along_best_axis_1e-16_ohm_m2": 9.31, "resistivity_times_mean_free_path_along_worst_axis_1e-16_ohm_m2": 16.1}, "ground_state": {"method": "r²SCAN", "program": "dft", "energy_above_hull_meV_per_atom": 35, "magnetic_order": "antiferromagnetic"}, "notes_on_the_results": {"notes": ["The plasma frequency is 4.07 eV along a, 3.43 along c and 2.97 along b, with a root mean square of 3.52. On their own k-mesh, these sums have 0.79 states per eV and atom at the Fermi level.", "The resistivity times λ is 9.31 × 10⁻¹⁶ Ω m² along a, 13.0 along c and 16.1 along b, with a harmonic mean of 12.2."]}, "run_times": {"this_property": ["r²SCAN single point with band energies, 14 runs (12 atoms, 540 k-points, spin-polarised): from 26 s to 53 s (both of those: bands at 320 k-points) on 16 vCPUs (AMD EPYC), summing to 9.1 min.", "BoltzTraP2, band interpolation and Boltzmann transport, 4 runs (12 atoms, 20 bands): from 5 s (350 irreducible k-points) to 33 s (2,600 irreducible k-points) on 4 vCPUs (Intel Xeon), summing to 57 s.", "Together these used 2.5 vCPU-hours."]}}